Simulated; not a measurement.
{"material": "amorphous Hf₀.₈Si₀.₂O₂ on GaN", "family": "amorphous insulators on GaN and silicon carbide", "design": {"channel": "GaN", "host": "Hf", "guest": "Si", "share": 0.2, "nitrogen": 0}, "what": "one periodic stack of amorphous Hf₀.₈Si₀.₂O₂ and GaN(0001), with two interfaces", "formula": "Ga120Hf28H18N120O79Si7", "method": "Quenched from the melt with the learned potential PET-MAD, and partly relaxed in r²SCAN with the channel's inner planes held. The barriers use this stack's line-up, HSE06 edges for the channel, and dielectric-dependent PBE0 edges for the vibrating glass. The channel is two mirrored halves, whose backs are capped with hydrogen and face each other across a gap.", "check_against_measurements": {"summary": "Barriers for holes were compared with 18 photoemission values from three groups, mostly of simple oxides on GaN. A change of insulator within one group's values was 0.63 eV off, against 1.03 eV for predicting no change, but among the metal oxides alone it was hardly better than predicting no change. Barriers for electrons failed the same check (1.6 eV off, no better than no change), and oxynitrides, the interface's own dipole and the other properties are unchecked.", "properties": {"barrier for holes": {"bar": "missed, with an error in a change of 0.63 eV, where 0.5 was allowed and predicting no change gives 1.03", "least_change_taken_as_resolved": "0.65 eV"}}, "failed": {"barrier for electrons": "an error in a change of 1.63 eV, against a bar of 0.50 and 1.60 for predicting no change"}}, "caveats": ["The hybrid's gaps of these glasses can miss those of real films by about 2 eV either way. Silica's is 9.9 eV against a measured 8.9 (Afanas'ev and Stesmans, 2000), and MgO's barriers on GaN are 2.3 eV for holes and 0.1 for electrons, against a measured 1.2 and 2.8 (Supardan and colleagues, 2019)."], "caution": "Some of these results are doubtful; see the notes after them.", "against_photoemission": "This very pair wasn't compared. In the check's HfO₂ on GaN, the barrier for holes is 0.31 eV above the median of 2 series of measurements (whose values span 1.3 eV). This design may miss by another amount.", "quench_ps": 13.8, "barriers_ev": {"electrons": 1.626, "holes": 1.813}, "r2scan_gap_at_one_k_point_ev": 2.152, "largest_force_left_ev_angstrom": 0.077, "structure_from_learned_potential": {"lattice_angstrom": [[9.567, 5.524, 0.0], [-9.567, 5.524, 0.0], [0.0, 0.0, 46.279]], "sites_fractional": [["Ga", 0.9899, 0.4912, 0.6089], ["Ga", 0.1653, 0.8287, 0.6056], ["Ga", 0.9984, 0.0019, 0.6057], ["Ga", 0.1622, 0.3303, 0.6037], ["Ga", 0.3283, 0.6631, 0.599], ["Ga", 0.3278, 0.1601, 0.6076], ["Ga", 0.496, 0.496, 0.6049], ["Ga", 0.6664, 0.8295, 0.6058], ["Ga", 0.4961, 0.9965, 0.6071], ["Ga", 0.6619, 0.33, 0.6064], ["Ga", 0.8277, 0.661, 0.6055], ["Ga", 0.8296, 0.1635, 0.6072], ["N", 0.1574, 0.656, 0.5923], ["N", 0.3324, 0.9959, 0.5919], ["N", 0.1651, 0.1643, 0.5917], ["N", 0.33, 0.4972, 0.5914], ["N", 0.4978, 0.8294, 0.5923], ["N", 0.4941, 0.3265, 0.5925], ["N", 0.663, 0.6637, 0.5914], ["N", 0.8304, 0.9996, 0.592], ["N", 0.6641, 0.164, 0.5932], ["N", 0.8292, 0.4965, 0.5923], ["N", 0.9967, 0.8315, 0.5933], ["N", 0.993, 0.3294, 0.5922], ["Ga", 0.1633, 0.6648, 0.5496], ["Ga", 0.3339, 0.0002, 0.5504], ["Ga", 0.167, 0.1657, 0.55], ["Ga", 0.3333, 0.4984, 0.5489], ["Ga", 0.5016, 0.8348, 0.5496], ["Ga", 0.4991, 0.3314, 0.5505], ["Ga", 0.6666, 0.6666, 0.5498], ["Ga", 0.8336, 0.001, 0.5501], ["Ga", 0.6669, 0.1667, 0.5507], ["Ga", 0.8329, 0.4993, 0.5504], ["Ga", 0.9993, 0.8333, 0.5506], ["Ga", 0.9981, 0.3329, 0.5504], ["N", 0.0, 0.5, 0.5363], ["N", 0.1667, 0.8333, 0.5363], ["N", 0.0, 0.0, 0.5363], ["N", 0.1667, 0.3333, 0.5363], ["N", 0.3333, 0.6667, 0.5363], ["N", 0.3333, 0.1667, 0.5363], ["N", 0.5, 0.5, 0.5363], ["N", 0.6667, 0.8333, 0.5363], ["N", 0.5, 0.0, 0.5363], ["N", 0.6667, 0.3333, 0.5363], ["N", 0.8333, 0.6667, 0.5363], ["N", 0.8333, 0.1667, 0.5363], ["Ga", 0.0, 0.5, 0.494], ["Ga", 0.1667, 0.8333, 0.494], ["Ga", 0.0, 0.0, 0.494], ["Ga", 0.1667, 0.3333, 0.494], ["Ga", 0.3333, 0.6667, 0.494], ["Ga", 0.3333, 0.1667, 0.494], ["Ga", 0.5, 0.5, 0.494], ["Ga", 0.6667, 0.8333, 0.494], ["Ga", 0.5, 0.0, 0.494], ["Ga", 0.6667, 0.3333, 0.494], ["Ga", 0.8333, 0.6667, 0.494], ["Ga", 0.8333, 0.1667, 0.494], ["N", 0.1667, 0.6667, 0.4802], ["N", 0.3333, 1.0, 0.4802], ["N", 0.1667, 0.1667, 0.4802], ["N", 0.3333, 0.5, 0.4802], ["N", 0.5, 0.8333, 0.4802], ["N", 0.5, 0.3333, 0.4802], ["N", 0.6667, 0.6667, 0.4802], ["N", 0.8333, 1.0, 0.4802], ["N", 0.6667, 0.1667, 0.4802], ["N", 0.8333, 0.5, 0.4802], ["N", 0.0, 0.8333, 0.4802], ["N", 1.0, 0.3333, 0.4802], ["Ga", 0.1667, 0.6667, 0.4379], ["Ga", 0.3333, 1.0, 0.4379], ["Ga", 0.1667, 0.1667, 0.4379], ["Ga", 0.3333, 0.5, 0.4379], ["Ga", 0.5, 0.8333, 0.4379], ["Ga", 0.5, 0.3333, 0.4379], ["Ga", 0.6667, 0.6667, 0.4379], ["Ga", 0.8333, 1.0, 0.4379], ["Ga", 0.6667, 0.1667, 0.4379], ["Ga", 0.8333, 0.5, 0.4379], ["Ga", 0.0, 0.8333, 0.4379], ["Ga", 1.0, 0.3333, 0.4379], ["N", 0.0, 0.5, 0.4241], ["N", 0.1667, 0.8333, 0.4241], ["N", 0.0, 0.0, 0.4241], ["N", 0.1667, 0.3333, 0.4241], ["N", 0.3333, 0.6667, 0.4241], ["N", 0.3333, 0.1667, 0.4241], ["N", 0.5, 0.5, 0.4241], ["N", 0.6667, 0.8333, 0.4241], ["N", 0.5, 0.0, 0.4241], ["N", 0.6667, 0.3333, 0.4241], ["N", 0.8333, 0.6667, 0.4241], ["N", 0.8333, 0.1667, 0.4241], ["Ga", 0.0, 0.5, 0.3818], ["Ga", 0.1667, 0.8333, 0.3818], ["Ga", 0.0, 0.0, 0.3818], ["Ga", 0.1667, 0.3333, 0.3818], ["Ga", 0.3333, 0.6667, 0.3818], ["Ga", 0.3333, 0.1667, 0.3818], ["Ga", 0.5, 0.5, 0.3818], ["Ga", 0.6667, 0.8333, 0.3818], ["Ga", 0.5, 0.0, 0.3818], ["Ga", 0.6667, 0.3333, 0.3818], ["Ga", 0.8333, 0.6667, 0.3818], ["Ga", 0.8333, 0.1667, 0.3818], ["N", 0.1667, 0.6667, 0.368], ["N", 0.3333, 1.0, 0.368], ["N", 0.1667, 0.1667, 0.368], ["N", 0.3333, 0.5, 0.368], ["N", 0.5, 0.8333, 0.368], ["N", 0.5, 0.3333, 0.368], ["N", 0.6667, 0.6667, 0.368], ["N", 0.8333, 1.0, 0.368], ["N", 0.6667, 0.1667, 0.368], ["N", 0.8333, 0.5, 0.368], ["N", 0.0, 0.8333, 0.368], ["N", 1.0, 0.3333, 0.368], ["H", 0.3333, 1.0, 0.3459], ["H", 0.1667, 0.1667, 0.3459], ["H", 0.3333, 0.5, 0.3459], ["H", 0.5, 0.8333, 0.3459], ["H", 0.6667, 0.6667, 0.3459], ["H", 0.6667, 0.1667, 0.3459], ["H", 0.8333, 0.5, 0.3459], ["H", 0.0, 0.8333, 0.3459], ["H", 1.0, 0.3333, 0.3459], ["Ga", 0.0031, 0.5009, 0.0027], ["Ga", 0.1655, 0.8355, 0.9992], ["Ga", 0.0022, 0.9999, 0.9971], ["Ga", 0.1702, 0.3363, 0.0001], ["Ga", 0.3412, 0.6746, 0.0025], ["Ga", 0.3379, 0.1734, 0.9978], ["Ga", 0.5011, 0.5039, 0.0023], ["Ga", 0.6703, 0.842, 0.0032], ["Ga", 0.5023, 0.0051, 0.9985], ["Ga", 0.6732, 0.3377, 0.9994], ["Ga", 0.8313, 0.6715, 0.9994], ["Ga", 0.8374, 0.1697, 0.998], ["N", 0.1687, 0.6709, 0.0145], ["N", 0.3341, 0.0037, 0.0118], ["N", 0.1691, 0.1663, 0.0128], ["N", 0.3349, 0.5044, 0.0152], ["N", 0.5044, 0.8438, 0.0154], ["N", 0.5053, 0.3367, 0.0136], ["N", 0.6674, 0.6715, 0.015], ["N", 0.8415, 0.0069, 0.0137], ["N", 0.6703, 0.1703, 0.0133], ["N", 0.8359, 0.5055, 0.0133], ["N", 0.0, 0.8338, 0.0137], ["N", 0.0017, 0.3329, 0.014], ["Ga", 0.1669, 0.6678, 0.0564], ["Ga", 0.3337, 0.0006, 0.055], ["Ga", 0.1668, 0.1657, 0.0551], ["Ga", 0.3331, 0.5002, 0.0567], ["Ga", 0.5006, 0.8353, 0.0568], ["Ga", 0.5006, 0.3329, 0.0558], ["Ga", 0.6672, 0.6672, 0.0566], ["Ga", 0.836, 0.0021, 0.0557], ["Ga", 0.6674, 0.1668, 0.0554], ["Ga", 0.8331, 0.5009, 0.0559], ["Ga", 0.0001, 0.8337, 0.0556], ["Ga", 0.9999, 0.3321, 0.056], ["N", 0.0, 0.5, 0.0699], ["N", 0.1667, 0.8333, 0.0699], ["N", 0.0, 0.0, 0.0699], ["N", 0.1667, 0.3333, 0.0699], ["N", 0.3333, 0.6667, 0.0699], ["N", 0.3333, 0.1667, 0.0699], ["N", 0.5, 0.5, 0.0699], ["N", 0.6667, 0.8333, 0.0699], ["N", 0.5, 0.0, 0.0699], ["N", 0.6667, 0.3333, 0.0699], ["N", 0.8333, 0.6667, 0.0699], ["N", 0.8333, 0.1667, 0.0699], ["Ga", 0.0, 0.5, 0.1122], ["Ga", 0.1667, 0.8333, 0.1122], ["Ga", 0.0, 0.0, 0.1122], ["Ga", 0.1667, 0.3333, 0.1122], ["Ga", 0.3333, 0.6667, 0.1122], ["Ga", 0.3333, 0.1667, 0.1122], ["Ga", 0.5, 0.5, 0.1122], ["Ga", 0.6667, 0.8333, 0.1122], ["Ga", 0.5, 0.0, 0.1122], ["Ga", 0.6667, 0.3333, 0.1122], ["Ga", 0.8333, 0.6667, 0.1122], ["Ga", 0.8333, 0.1667, 0.1122], ["N", 0.1667, 0.6667, 0.1261], ["N", 0.3333, 1.0, 0.1261], ["N", 0.1667, 0.1667, 0.1261], ["N", 0.3333, 0.5, 0.1261], ["N", 0.5, 0.8333, 0.1261], ["N", 0.5, 0.3333, 0.1261], ["N", 0.6667, 0.6667, 0.1261], ["N", 0.8333, 1.0, 0.1261], ["N", 0.6667, 0.1667, 0.1261], ["N", 0.8333, 0.5, 0.1261], ["N", 0.0, 0.8333, 0.1261], ["N", 1.0, 0.3333, 0.1261], ["Ga", 0.1667, 0.6667, 0.1684], ["Ga", 0.3333, 1.0, 0.1684], ["Ga", 0.1667, 0.1667, 0.1684], ["Ga", 0.3333, 0.5, 0.1684], ["Ga", 0.5, 0.8333, 0.1684], ["Ga", 0.5, 0.3333, 0.1684], ["Ga", 0.6667, 0.6667, 0.1684], ["Ga", 0.8333, 1.0, 0.1684], ["Ga", 0.6667, 0.1667, 0.1684], ["Ga", 0.8333, 0.5, 0.1684], ["Ga", 0.0, 0.8333, 0.1684], ["Ga", 1.0, 0.3333, 0.1684], ["N", 0.0, 0.5, 0.1822], ["N", 0.1667, 0.8333, 0.1822], ["N", 0.0, 0.0, 0.1822], ["N", 0.1667, 0.3333, 0.1822], ["N", 0.3333, 0.6667, 0.1822], ["N", 0.3333, 0.1667, 0.1822], ["N", 0.5, 0.5, 0.1822], ["N", 0.6667, 0.8333, 0.1822], ["N", 0.5, 0.0, 0.1822], ["N", 0.6667, 0.3333, 0.1822], ["N", 0.8333, 0.6667, 0.1822], ["N", 0.8333, 0.1667, 0.1822], ["Ga", 0.0, 0.5, 0.2245], ["Ga", 0.1667, 0.8333, 0.2245], ["Ga", 0.0, 0.0, 0.2245], ["Ga", 0.1667, 0.3333, 0.2245], ["Ga", 0.3333, 0.6667, 0.2245], ["Ga", 0.3333, 0.1667, 0.2245], ["Ga", 0.5, 0.5, 0.2245], ["Ga", 0.6667, 0.8333, 0.2245], ["Ga", 0.5, 0.0, 0.2245], ["Ga", 0.6667, 0.3333, 0.2245], ["Ga", 0.8333, 0.6667, 0.2245], ["Ga", 0.8333, 0.1667, 0.2245], ["N", 0.1667, 0.6667, 0.2383], ["N", 0.3333, 1.0, 0.2383], ["N", 0.1667, 0.1667, 0.2383], ["N", 0.3333, 0.5, 0.2383], ["N", 0.5, 0.8333, 0.2383], ["N", 0.5, 0.3333, 0.2383], ["N", 0.6667, 0.6667, 0.2383], ["N", 0.8333, 1.0, 0.2383], ["N", 0.6667, 0.1667, 0.2383], ["N", 0.8333, 0.5, 0.2383], ["N", 0.0, 0.8333, 0.2383], ["N", 1.0, 0.3333, 0.2383], ["H", 0.3333, 1.0, 0.2603], ["H", 0.1667, 0.1667, 0.2603], ["H", 0.3333, 0.5, 0.2603], ["H", 0.5, 0.8333, 0.2603], ["H", 0.6667, 0.6667, 0.2603], ["H", 0.6667, 0.1667, 0.2603], ["H", 0.8333, 0.5, 0.2603], ["H", 0.0, 0.8333, 0.2603], ["H", 1.0, 0.3333, 0.2603], ["Hf", 0.0916, 0.37, 0.8289], ["O", 0.6956, 0.8477, 0.645], ["O", 0.2307, 0.5437, 0.916], ["O", 0.2949, 0.1195, 0.6458], ["O", 0.4925, 0.627, 0.7974], ["Hf", 0.6899, 0.1073, 0.7469], ["Hf", 0.3475, 0.3615, 0.9361], ["O", 0.9717, 0.3558, 0.9027], ["O", 0.78, 0.7233, 0.9064], ["O", 0.5977, 0.2086, 0.8313], ["O", 0.1716, 0.2773, 0.904], ["O", 0.8413, 0.299, 0.7615], ["Hf", 0.6715, 0.0163, 0.936], ["O", 0.7003, 0.3451, 0.9586], ["O", 0.7086, 0.6596, 0.6958], ["O", 0.1758, 0.2474, 0.6986], ["Si", 0.3122, 0.2599, 0.712], ["O", 0.9244, 0.9026, 0.8504], ["O", 0.2155, 0.7923, 0.745], ["O", 0.5614, 0.5584, 0.7451], ["O", 0.1202, 0.1887, 0.8395], ["O", 0.5217, 0.985, 0.6456], ["O", 0.6606, 0.3349, 0.6469], ["O", 0.3499, 0.7117, 0.9641], ["O", 0.0193, 0.4948, 0.9625], ["Hf", 0.0301, 0.1939, 0.6689], ["O", 0.9843, 0.3224, 0.6959], ["O", 0.6184, 0.8382, 0.9103], ["O", 0.203, 0.3425, 0.962], ["O", 0.5191, 0.7917, 0.6962], ["O", 0.9837, 0.015, 0.646], ["Hf", 0.545, 0.218, 0.9319], ["Hf", 0.362, 0.0225, 0.7396], ["Hf", 0.5281, 0.8248, 0.7837], ["O", 0.4859, 0.9382, 0.7481], ["Hf", 0.9861, 0.8164, 0.9332], ["O", 0.5254, 0.3956, 0.8475], ["Hf", 0.6401, 0.6934, 0.9392], ["O", 0.2074, 0.5854, 0.6948], ["O", 0.6474, 0.65, 0.856], ["Hf", 0.602, 0.4846, 0.8865], ["O", 0.8249, 0.158, 0.6503], ["Hf", 0.6387, 0.7548, 0.7234], ["O", 0.4302, 0.6879, 0.7482], ["O", 0.701, 0.1254, 0.7031], ["Hf", 0.3627, 0.4848, 0.7639], ["O", 0.9984, 0.6292, 0.9185], ["O", 0.5041, 0.5153, 0.9624], ["Hf", 0.1892, 0.8061, 0.7861], ["Hf", 0.5993, 0.3966, 0.7366], ["Hf", 0.2279, 0.9577, 0.6713], ["O", 0.5212, 0.0368, 0.9579], ["Hf", 0.8757, 0.4269, 0.9277], ["O", 0.2616, 0.0082, 0.7767], ["Hf", 0.6982, 0.1041, 0.8318], ["O", 0.3477, 0.7978, 0.7997], ["O", 0.8008, 0.6486, 0.6453], ["O", 0.7871, 0.7555, 0.8028], ["O", 0.0287, 0.9847, 0.7973], ["O", 0.3797, 0.2126, 0.9579], ["Hf", 0.202, 0.1629, 0.8032], ["O", 0.645, 0.915, 0.8452], ["Hf", 0.8083, 0.3232, 0.6741], ["O", 0.8059, 0.6811, 0.9596], ["Hf", 0.3378, 0.7511, 0.7163], ["O", 0.182, 0.8111, 0.6435], ["Hf", 0.1805, 0.6537, 0.9428], ["O", 0.4662, 0.371, 0.6992], ["O", 0.2939, 0.1054, 0.7097], ["O", 0.7776, 0.5017, 0.7564], ["O", 0.1457, 0.3282, 0.6425], ["O", 0.8734, 0.0391, 0.8909], ["Si", 0.0981, 0.4576, 0.7149], ["O", 0.5533, 0.1955, 0.7458], ["O", 0.8268, 0.1622, 0.9581], ["O", 0.3424, 0.2978, 0.7471], ["O", 0.7883, 0.52, 0.8224], ["O", 0.1435, 0.8111, 0.9585], ["O", 0.0896, 0.9533, 0.9011], ["O", 0.4933, 0.4895, 0.6437], ["O", 0.3392, 0.1486, 0.8265], ["Si", 0.934, 0.8541, 0.8181], ["O", 0.7951, 0.928, 0.6974], ["Si", 0.1353, 0.4053, 0.8976], ["O", 0.3542, 0.9224, 0.6988], ["Hf", 0.6304, 0.5713, 0.8165], ["O", 0.1858, 0.4421, 0.8644], ["O", 0.0382, 0.8757, 0.6873], ["Hf", 0.6502, 0.968, 0.6714], ["O", 0.9979, 0.5128, 0.7287], ["O", 0.4931, 0.5421, 0.9107], ["O", 0.9438, 0.4528, 0.647], ["O", 0.8959, 0.2295, 0.8297], ["O", 0.1921, 0.444, 0.7404], ["Hf", 0.6297, 0.4855, 0.6683], ["Hf", 0.0605, 0.0878, 0.8804], ["O", 0.0244, 0.7606, 0.8178], ["Si", 0.9486, 0.5812, 0.8169], ["O", 0.6361, 0.1348, 0.9086], ["Hf", 0.7307, 0.8469, 0.8754], ["O", 0.5192, 0.3685, 0.795], ["O", 0.9995, 0.9642, 0.9586], ["O", 0.0405, 0.5257, 0.8318], ["O", 0.7167, 0.415, 0.9049], ["O", 0.4495, 0.2928, 0.9055], ["O", 0.2182, 0.3582, 0.7958], ["O", 0.6619, 0.8537, 0.9636], ["Hf", 0.8588, 0.8266, 0.6702], ["O", 0.7166, 0.4038, 0.701], ["Si", 0.9004, 0.4653, 0.7569], ["Si", 0.4996, 0.2726, 0.8246], ["O", 0.6971, 0.9086, 0.7529], ["O", 0.0027, 0.5804, 0.7824], ["O", 0.6502, 0.0386, 0.7921]]}, "structure_after_r2scan": {"lattice_angstrom": [[9.567, 5.524, 0.0], [-9.567, 5.524, 0.0], [0.0, 0.0, 46.279]], "sites_fractional": [["Ga", 0.9921, 0.493, 0.6089], ["Ga", 0.1671, 0.8303, 0.6057], ["Ga", 0.9999, 0.0034, 0.6058], ["Ga", 0.1639, 0.3318, 0.6039], ["Ga", 0.33, 0.6645, 0.5997], ["Ga", 0.3294, 0.1614, 0.6075], ["Ga", 0.4981, 0.4981, 0.6048], ["Ga", 0.6682, 0.831, 0.6064], ["Ga", 0.4981, 0.9981, 0.6075], ["Ga", 0.6636, 0.3316, 0.6061], ["Ga", 0.8306, 0.6639, 0.6054], ["Ga", 0.8307, 0.1645, 0.6075], ["N", 0.1594, 0.6578, 0.5924], ["N", 0.3343, 0.9973, 0.592], ["N", 0.1664, 0.1658, 0.5918], ["N", 0.3314, 0.4987, 0.5914], ["N", 0.4996, 0.8309, 0.5927], ["N", 0.4957, 0.3283, 0.5924], ["N", 0.6655, 0.6662, 0.5914], ["N", 0.8316, 0.0008, 0.5922], ["N", 0.6658, 0.1653, 0.5932], ["N", 0.8312, 0.4985, 0.5923], ["N", 0.9991, 0.8339, 0.5932], ["N", 0.9942, 0.3303, 0.5924], ["Ga", 0.1635, 0.6649, 0.5498], ["Ga", 0.3342, 0.0005, 0.5504], ["Ga", 0.1671, 0.166, 0.55], ["Ga", 0.3334, 0.4987, 0.5491], ["Ga", 0.5018, 0.835, 0.5498], ["Ga", 0.4993, 0.3317, 0.5505], ["Ga", 0.667, 0.6671, 0.5499], ["Ga", 0.8336, 0.001, 0.5503], ["Ga", 0.6671, 0.1668, 0.5508], ["Ga", 0.8331, 0.4997, 0.5504], ["Ga", 0.9996, 0.8337, 0.5506], ["Ga", 0.9981, 0.3329, 0.5505], ["N", 0.0, 0.5, 0.5363], ["N", 0.1667, 0.8333, 0.5363], ["N", 0.0, 0.0, 0.5363], ["N", 0.1667, 0.3333, 0.5363], ["N", 0.3333, 0.6667, 0.5363], ["N", 0.3333, 0.1667, 0.5363], ["N", 0.5, 0.5, 0.5363], ["N", 0.6667, 0.8333, 0.5363], ["N", 0.5, 0.0, 0.5363], ["N", 0.6667, 0.3333, 0.5363], ["N", 0.8333, 0.6667, 0.5363], ["N", 0.8333, 0.1667, 0.5363], ["Ga", 0.0, 0.5, 0.494], ["Ga", 0.1667, 0.8333, 0.494], ["Ga", 0.0, 0.0, 0.494], ["Ga", 0.1667, 0.3333, 0.494], ["Ga", 0.3333, 0.6667, 0.494], ["Ga", 0.3333, 0.1667, 0.494], ["Ga", 0.5, 0.5, 0.494], ["Ga", 0.6667, 0.8333, 0.494], ["Ga", 0.5, 0.0, 0.494], ["Ga", 0.6667, 0.3333, 0.494], ["Ga", 0.8333, 0.6667, 0.494], ["Ga", 0.8333, 0.1667, 0.494], ["N", 0.1667, 0.6667, 0.4802], ["N", 0.3333, 1.0, 0.4802], ["N", 0.1667, 0.1667, 0.4802], ["N", 0.3333, 0.5, 0.4802], ["N", 0.5, 0.8333, 0.4802], ["N", 0.5, 0.3333, 0.4802], ["N", 0.6667, 0.6667, 0.4802], ["N", 0.8333, 1.0, 0.4802], ["N", 0.6667, 0.1667, 0.4802], ["N", 0.8333, 0.5, 0.4802], ["N", 0.0, 0.8333, 0.4802], ["N", 1.0, 0.3333, 0.4802], ["Ga", 0.1667, 0.6667, 0.4379], ["Ga", 0.3333, 1.0, 0.4379], ["Ga", 0.1667, 0.1667, 0.4379], ["Ga", 0.3333, 0.5, 0.4379], ["Ga", 0.5, 0.8333, 0.4379], ["Ga", 0.5, 0.3333, 0.4379], ["Ga", 0.6667, 0.6667, 0.4379], ["Ga", 0.8333, 1.0, 0.4379], ["Ga", 0.6667, 0.1667, 0.4379], ["Ga", 0.8333, 0.5, 0.4379], ["Ga", 0.0, 0.8333, 0.4379], ["Ga", 1.0, 0.3333, 0.4379], ["N", 0.0, 0.5, 0.4241], ["N", 0.1667, 0.8333, 0.4241], ["N", 0.0, 0.0, 0.4241], ["N", 0.1667, 0.3333, 0.4241], ["N", 0.3333, 0.6667, 0.4241], ["N", 0.3333, 0.1667, 0.4241], ["N", 0.5, 0.5, 0.4241], ["N", 0.6667, 0.8333, 0.4241], ["N", 0.5, 0.0, 0.4241], ["N", 0.6667, 0.3333, 0.4241], ["N", 0.8333, 0.6667, 0.4241], ["N", 0.8333, 0.1667, 0.4241], ["Ga", 0.0, 0.5, 0.3818], ["Ga", 0.1667, 0.8333, 0.3818], ["Ga", 0.0, 0.0, 0.3818], ["Ga", 0.1667, 0.3333, 0.3818], ["Ga", 0.3333, 0.6667, 0.3818], ["Ga", 0.3333, 0.1667, 0.3818], ["Ga", 0.5, 0.5, 0.3818], ["Ga", 0.6667, 0.8333, 0.3818], ["Ga", 0.5, 0.0, 0.3818], ["Ga", 0.6667, 0.3333, 0.3818], ["Ga", 0.8333, 0.6667, 0.3818], ["Ga", 0.8333, 0.1667, 0.3818], ["N", 0.1667, 0.6667, 0.368], ["N", 0.3333, 1.0, 0.368], ["N", 0.1667, 0.1667, 0.368], ["N", 0.3333, 0.5, 0.368], ["N", 0.5, 0.8333, 0.368], ["N", 0.5, 0.3333, 0.368], ["N", 0.6667, 0.6667, 0.368], ["N", 0.8333, 1.0, 0.368], ["N", 0.6667, 0.1667, 0.368], ["N", 0.8333, 0.5, 0.368], ["N", 0.0, 0.8333, 0.368], ["N", 1.0, 0.3333, 0.368], ["H", 0.3333, 1.0, 0.3459], ["H", 0.1667, 0.1667, 0.3459], ["H", 0.3333, 0.5, 0.3459], ["H", 0.5, 0.8333, 0.3459], ["H", 0.6667, 0.6667, 0.3459], ["H", 0.6667, 0.1667, 0.3459], ["H", 0.8333, 0.5, 0.3459], ["H", 0.0, 0.8333, 0.3459], ["H", 1.0, 0.3333, 0.3459], ["Ga", 0.0038, 0.5, 0.0028], ["Ga", 0.1652, 0.8333, 0.9994], ["Ga", 0.0018, 0.9979, 0.9974], ["Ga", 0.1698, 0.3348, 0.0002], ["Ga", 0.3398, 0.6723, 0.0024], ["Ga", 0.3377, 0.1722, 0.9981], ["Ga", 0.5002, 0.5023, 0.0028], ["Ga", 0.6699, 0.8407, 0.0036], ["Ga", 0.5024, 0.0038, 0.9987], ["Ga", 0.6725, 0.3359, 0.0], ["Ga", 0.8306, 0.6698, 0.9999], ["Ga", 0.8372, 0.1691, 0.9984], ["N", 0.1687, 0.6698, 0.0147], ["N", 0.334, 0.0023, 0.0118], ["N", 0.1689, 0.1648, 0.0128], ["N", 0.3342, 0.5028, 0.0153], ["N", 0.5034, 0.8418, 0.0153], ["N", 0.5051, 0.3356, 0.0138], ["N", 0.667, 0.6705, 0.0152], ["N", 0.8413, 0.006, 0.0137], ["N", 0.6699, 0.1687, 0.0136], ["N", 0.8362, 0.5042, 0.0134], ["N", 1.0, 0.8322, 0.0138], ["N", 0.0018, 0.332, 0.0142], ["Ga", 0.167, 0.6678, 0.0564], ["Ga", 0.3335, 0.0005, 0.055], ["Ga", 0.1667, 0.1656, 0.0551], ["Ga", 0.3328, 0.5, 0.0567], ["Ga", 0.5003, 0.8351, 0.0568], ["Ga", 0.5004, 0.3328, 0.056], ["Ga", 0.667, 0.6671, 0.0568], ["Ga", 0.836, 0.0021, 0.0558], ["Ga", 0.6673, 0.1665, 0.0556], ["Ga", 0.8332, 0.5008, 0.0559], ["Ga", 0.0001, 0.8335, 0.0557], ["Ga", 1.0, 0.332, 0.0561], ["N", 0.0, 0.5, 0.0699], ["N", 0.1667, 0.8333, 0.0699], ["N", 0.0, 0.0, 0.0699], ["N", 0.1667, 0.3333, 0.0699], ["N", 0.3333, 0.6667, 0.0699], ["N", 0.3333, 0.1667, 0.0699], ["N", 0.5, 0.5, 0.0699], ["N", 0.6667, 0.8333, 0.0699], ["N", 0.5, 0.0, 0.0699], ["N", 0.6667, 0.3333, 0.0699], ["N", 0.8333, 0.6667, 0.0699], ["N", 0.8333, 0.1667, 0.0699], ["Ga", 0.0, 0.5, 0.1122], ["Ga", 0.1667, 0.8333, 0.1122], ["Ga", 0.0, 0.0, 0.1122], ["Ga", 0.1667, 0.3333, 0.1122], ["Ga", 0.3333, 0.6667, 0.1122], ["Ga", 0.3333, 0.1667, 0.1122], ["Ga", 0.5, 0.5, 0.1122], ["Ga", 0.6667, 0.8333, 0.1122], ["Ga", 0.5, 0.0, 0.1122], ["Ga", 0.6667, 0.3333, 0.1122], ["Ga", 0.8333, 0.6667, 0.1122], ["Ga", 0.8333, 0.1667, 0.1122], ["N", 0.1667, 0.6667, 0.1261], ["N", 0.3333, 1.0, 0.1261], ["N", 0.1667, 0.1667, 0.1261], ["N", 0.3333, 0.5, 0.1261], ["N", 0.5, 0.8333, 0.1261], ["N", 0.5, 0.3333, 0.1261], ["N", 0.6667, 0.6667, 0.1261], ["N", 0.8333, 1.0, 0.1261], ["N", 0.6667, 0.1667, 0.1261], ["N", 0.8333, 0.5, 0.1261], ["N", 0.0, 0.8333, 0.1261], ["N", 1.0, 0.3333, 0.1261], ["Ga", 0.1667, 0.6667, 0.1684], ["Ga", 0.3333, 1.0, 0.1684], ["Ga", 0.1667, 0.1667, 0.1684], ["Ga", 0.3333, 0.5, 0.1684], ["Ga", 0.5, 0.8333, 0.1684], ["Ga", 0.5, 0.3333, 0.1684], ["Ga", 0.6667, 0.6667, 0.1684], ["Ga", 0.8333, 1.0, 0.1684], ["Ga", 0.6667, 0.1667, 0.1684], ["Ga", 0.8333, 0.5, 0.1684], ["Ga", 0.0, 0.8333, 0.1684], ["Ga", 1.0, 0.3333, 0.1684], ["N", 0.0, 0.5, 0.1822], ["N", 0.1667, 0.8333, 0.1822], ["N", 0.0, 0.0, 0.1822], ["N", 0.1667, 0.3333, 0.1822], ["N", 0.3333, 0.6667, 0.1822], ["N", 0.3333, 0.1667, 0.1822], ["N", 0.5, 0.5, 0.1822], ["N", 0.6667, 0.8333, 0.1822], ["N", 0.5, 0.0, 0.1822], ["N", 0.6667, 0.3333, 0.1822], ["N", 0.8333, 0.6667, 0.1822], ["N", 0.8333, 0.1667, 0.1822], ["Ga", 0.0, 0.5, 0.2245], ["Ga", 0.1667, 0.8333, 0.2245], ["Ga", 0.0, 0.0, 0.2245], ["Ga", 0.1667, 0.3333, 0.2245], ["Ga", 0.3333, 0.6667, 0.2245], ["Ga", 0.3333, 0.1667, 0.2245], ["Ga", 0.5, 0.5, 0.2245], ["Ga", 0.6667, 0.8333, 0.2245], ["Ga", 0.5, 0.0, 0.2245], ["Ga", 0.6667, 0.3333, 0.2245], ["Ga", 0.8333, 0.6667, 0.2245], ["Ga", 0.8333, 0.1667, 0.2245], ["N", 0.1667, 0.6667, 0.2383], ["N", 0.3333, 1.0, 0.2383], ["N", 0.1667, 0.1667, 0.2383], ["N", 0.3333, 0.5, 0.2383], ["N", 0.5, 0.8333, 0.2383], ["N", 0.5, 0.3333, 0.2383], ["N", 0.6667, 0.6667, 0.2383], ["N", 0.8333, 1.0, 0.2383], ["N", 0.6667, 0.1667, 0.2383], ["N", 0.8333, 0.5, 0.2383], ["N", 0.0, 0.8333, 0.2383], ["N", 1.0, 0.3333, 0.2383], ["H", 0.3333, 1.0, 0.2603], ["H", 0.1667, 0.1667, 0.2603], ["H", 0.3333, 0.5, 0.2603], ["H", 0.5, 0.8333, 0.2603], ["H", 0.6667, 0.6667, 0.2603], ["H", 0.6667, 0.1667, 0.2603], ["H", 0.8333, 0.5, 0.2603], ["H", 0.0, 0.8333, 0.2603], ["H", 1.0, 0.3333, 0.2603], ["Hf", 0.0904, 0.3426, 0.8275], ["O", 0.6967, 0.8504, 0.6457], ["O", 0.2251, 0.5354, 0.9147], ["O", 0.2998, 0.1241, 0.6457], ["O", 0.4952, 0.6272, 0.798], ["Hf", 0.6934, 0.1101, 0.7477], ["Hf", 0.3465, 0.3591, 0.9362], ["O", 0.9667, 0.3431, 0.9032], ["O", 0.7736, 0.7127, 0.9067], ["O", 0.6191, 0.2158, 0.8339], ["O", 0.1702, 0.2694, 0.9044], ["O", 0.8468, 0.3033, 0.7619], ["Hf", 0.6746, 0.0148, 0.9362], ["O", 0.698, 0.3394, 0.9596], ["O", 0.7116, 0.662, 0.6961], ["O", 0.1799, 0.2502, 0.6984], ["Si", 0.3211, 0.2673, 0.7102], ["O", 0.9289, 0.894, 0.8526], ["O", 0.2168, 0.8094, 0.7466], ["O", 0.5658, 0.562, 0.746], ["O", 0.132, 0.1733, 0.84], ["O", 0.5235, 0.9892, 0.646], ["O", 0.6658, 0.3397, 0.6464], ["O", 0.3437, 0.7001, 0.9638], ["O", 0.021, 0.4902, 0.9628], ["Hf", 0.0334, 0.1977, 0.6688], ["O", 0.9871, 0.324, 0.6963], ["O", 0.619, 0.8355, 0.9106], ["O", 0.202, 0.3394, 0.9621], ["O", 0.5176, 0.7956, 0.6978], ["O", 0.9861, 0.0182, 0.6461], ["Hf", 0.544, 0.2148, 0.9322], ["Hf", 0.371, 0.0318, 0.739], ["Hf", 0.5183, 0.8233, 0.7847], ["O", 0.4883, 0.9412, 0.7475], ["Hf", 0.9837, 0.8077, 0.9341], ["O", 0.5382, 0.3959, 0.8495], ["Hf", 0.6363, 0.69, 0.9398], ["O", 0.2159, 0.5845, 0.6963], ["O", 0.6507, 0.6475, 0.8561], ["Hf", 0.6081, 0.4872, 0.8882], ["O", 0.8269, 0.16, 0.6504], ["Hf", 0.6389, 0.7567, 0.7242], ["O", 0.4244, 0.6861, 0.7495], ["O", 0.7052, 0.1272, 0.7035], ["Hf", 0.3645, 0.4816, 0.7644], ["O", 0.9922, 0.6185, 0.9194], ["O", 0.5016, 0.5135, 0.9631], ["Hf", 0.1834, 0.8269, 0.7877], ["Hf", 0.6049, 0.4019, 0.7347], ["Hf", 0.2317, 0.9618, 0.6713], ["O", 0.5221, 0.0322, 0.9582], ["Hf", 0.8727, 0.4137, 0.9289], ["O", 0.291, 0.0366, 0.777], ["Hf", 0.7028, 0.0954, 0.8321], ["O", 0.3402, 0.808, 0.7998], ["O", 0.8093, 0.6571, 0.6453], ["O", 0.8012, 0.7499, 0.8051], ["O", 0.0714, 0.9514, 0.802], ["O", 0.38, 0.2106, 0.9584], ["Hf", 0.2345, 0.159, 0.8055], ["O", 0.6397, 0.9054, 0.8457], ["Hf", 0.8129, 0.3259, 0.6738], ["O", 0.8019, 0.6769, 0.9602], ["Hf", 0.3347, 0.7541, 0.7183], ["O", 0.1834, 0.814, 0.6437], ["Hf", 0.178, 0.6476, 0.9416], ["O", 0.4733, 0.3804, 0.6971], ["O", 0.3063, 0.1146, 0.7081], ["O", 0.7793, 0.5022, 0.7557], ["O", 0.1495, 0.3318, 0.6426], ["O", 0.876, 0.0323, 0.8915], ["Si", 0.1019, 0.4565, 0.7157], ["O", 0.5641, 0.2034, 0.7448], ["O", 0.8276, 0.1652, 0.9584], ["O", 0.3575, 0.307, 0.7449], ["O", 0.7824, 0.505, 0.8198], ["O", 0.1413, 0.8043, 0.9589], ["O", 0.0917, 0.9453, 0.9024], ["O", 0.5008, 0.4994, 0.6434], ["O", 0.3538, 0.1359, 0.8328], ["Si", 0.9461, 0.8345, 0.8222], ["O", 0.795, 0.9289, 0.6984], ["Si", 0.1296, 0.3934, 0.8972], ["O", 0.354, 0.9222, 0.6987], ["Hf", 0.6329, 0.5672, 0.8172], ["O", 0.1732, 0.4228, 0.8636], ["O", 0.043, 0.8844, 0.6879], ["Hf", 0.6483, 0.9681, 0.6724], ["O", 0.0051, 0.5176, 0.7289], ["O", 0.4907, 0.5401, 0.9111], ["O", 0.9499, 0.4569, 0.6472], ["O", 0.9007, 0.1878, 0.8281], ["O", 0.1886, 0.4363, 0.7419], ["Hf", 0.6379, 0.493, 0.6673], ["Hf", 0.063, 0.0778, 0.881], ["O", 0.0245, 0.7331, 0.8246], ["Si", 0.9445, 0.5614, 0.8164], ["O", 0.6394, 0.1341, 0.9092], ["Hf", 0.7307, 0.8425, 0.8759], ["O", 0.4977, 0.347, 0.7984], ["O", 0.9962, 0.957, 0.959], ["O", 0.0158, 0.4779, 0.8282], ["O", 0.7159, 0.4099, 0.9066], ["O", 0.4513, 0.2929, 0.9061], ["O", 0.229, 0.345, 0.7961], ["O", 0.662, 0.8529, 0.964], ["Hf", 0.8619, 0.8311, 0.6711], ["O", 0.724, 0.4097, 0.6999], ["Si", 0.9054, 0.4701, 0.7569], ["Si", 0.5101, 0.2673, 0.8283], ["O", 0.6946, 0.9054, 0.7542], ["O", 0.0053, 0.5885, 0.782], ["O", 0.6438, 0.0369, 0.7924]]}, "definitions": "The barrier for holes is the channel's valence edge less the insulator's, and that for electrons is the insulator's conduction edge less the channel's. By our own rule, the glass's valence edge passes over one filled level for every 20 anions, which in oxides usually puts it 0.2 to 0.7 eV under the highest, and with nitrogen can put it further. Its conduction edge passes over up to as many empty levels that are spread over fewer than ten atoms.", "notes_on_the_results": {"known_limit": "Against 12 measured cases on GaN and SiC, ten of this method's conduction edges were within about 0.8 eV, as often high as low. MgO's was about 3 eV too low, and that of an oxide of Al and Ti 1.5 eV too high. So a change in the barrier for electrons between insulators was no better than predicting none. "}, "run_times": ["r²SCAN and HSE06 on the channel's crystal (4 atoms): 11 s on 16 vCPUs (Intel Xeon).", "melt, quench and vibrations of the glass with PET-MAD, 6 runs (105 atoms): 2,193 to 2,435 s each on 4 vCPUs (AMD EPYC).", "r²SCAN relaxation of the glass in the DFT code, 6 runs (105 atoms): 224 to 977 s each on 16 vCPUs (AMD EPYC, Intel Xeon).", "levels of the glass in the DFT code, once with HSE06 and twice with dielectric-dependent PBE0, 6 runs (105 atoms): 405 to 776 s each on 16 vCPUs (AMD EPYC, Intel Xeon).", "melt and quench of the insulator on the channel with PET-MAD, 10 runs (282 atoms): 872 to 2,160 s each on 16 vCPUs (AMD EPYC, Intel Xeon).", "r²SCAN relaxation of the stack in the DFT code, 10 runs (372 atoms): 376 to 1,390 s each on 16 vCPUs (AMD EPYC, Intel Xeon)."]}